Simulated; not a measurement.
{"molecule": "IrCp(NMe3)", "what": "The cross section and rate for the ionisation of (cyclopentadienyl)(trimethylamine)iridium by electrons, with its polarisability, in the gas", "formula": "C8H14IrN", "ligands": {"Cp": "cyclopentadienyl", "NMe3": "trimethylamine"}, "about": "Each species is calculated as one molecule in vacuum, in its lowest form found. Molecules are chosen to fill series, and some have never been made.", "series": ["The ions of MCp(NMe3), in the gas", "The ions of IrCpL (L neutral), in the gas"], "method": {"structure": "The lowest form found of the neutral, a triplet, from starts that the learned potential OrbMol-v2 proposed. It was relaxed in ωB97X-D3(BJ), in PySCF.", "cross_section": "The binary-encounter-Bethe (BEB) model of Kim and Rudd (Phys. Rev. A 50, 3954), a formula with no fitted constant, on the binding and kinetic energies of Hartree–Fock orbitals from PySCF 2.15.1. Those are in def2-TZVP. The level with the largest share (93%) of the orbital that ωB97X-D3(BJ)'s ion lacks is moved to ωB97M-V's vertical ionisation energy, as is any that lies above that, and the others keep Hartree–Fock's energies, which are often too deep. The rates depend strongly on those levels, so they're rougher than the peak. It's the total over all the ions that a collision gives, but leaves out excitation followed by autoionisation. Orbitals of like energies are listed together. Atoms beyond Ne have that basis uncontracted, and SBKJC core potentials, after Huo and Kim (Chem. Phys. Lett. 319, 576). Ionisation from those cores is left out.", "on_G₀W₀'s_levels": "The same sum, on ωB97X-D3(BJ)'s orbitals in that basis, with their binding energies from PySCF's G₀W₀ (density-fitted, by analytic continuation), and with no level moved. Each estimates a band of the photoelectron spectrum, without spin–orbit coupling, though beyond about 20 eV a real band often breaks up into satellites. Levels that DFT puts deeper than 40 eV only keep DFT's energies, and are marked so. A level's make-up is Löwdin's, in the free atoms' orbitals. Each spin has levels of its own, which only roughly stand for the ion's multiplets.", "dipole_and_polarisability": "ωB97M-V without its VV10 term, in PySCF, with all electrons in x2c-TZVPPall and diffuse functions. The polarisability is the electronic part alone, from the dipole in small static fields."}, "checks_against_measurements": ["On 1 measured peak cross section of a transition metal's compound, BEB on Hartree–Fock's levels is off by 0.30 Å² (2.0%), but that is too few to judge. BEB on G₀W₀'s levels is off by 9.7%.", "The rates, and the cross sections away from the peak, aren't checked.", "On 23 measured first photoelectron bands of transition metals' compounds (mostly closed shells), G₀W₀ is off by a mean of 0.25 eV (2.6%) and at most 0.7 eV, which passes the limit of 5% that was set beforehand. Their deeper levels aren't checked.", "On 16 measured polarisabilities (of hydrides, halides, three metallocenes and OsO4), ωB97M-V is off by a mean of 0.31 Å³ (3.6%), which passes the limit of 6% that was set beforehand, as do its trends. It had no case like this one, so this counts as unchecked."], "doubts": ["Some of these results are doubtful; see the notes after them."], "vertical_ionisation_energy_eV": {"ωB97M-V": 5.6, "PBE0-D3(BJ)": 5.55, "r²SCAN-D4": 5.57, "B2GP-PLYP-D3(BJ)": 5.6}, "Hartree–Fock_orbitals_[binding_eV,kinetic_eV,electrons]": [[6.3, 31.3, 1, "moved to the ionisation energy"], [6.4, 38.9, 1], [8.0, 52.4, 2], [8.7, 48.8, 2], [9.2, 36.7, 2], [9.4, 55.7, 2], [10.6, 47.3, 1], [11.5, 48.5, 1], [12.5, 41.3, 2], [13.8, 36.4, 4], [14.1, 28.4, 1], [14.3, 34.6, 4], [14.6, 30.6, 4], [14.9, 33.5, 3], [15.6, 28.1, 4], [17.9, 31.2, 4], [18.8, 27.1, 4], [19.7, 35.5, 4], [22.9, 38.6, 2], [25.7, 41.0, 4], [26.5, 36.9, 4], [31.4, 38.1, 2], [34.5, 46.5, 2], [63.0, 60.2, 3], [65.4, 59.9, 2], [66.7, 59.6, 1], [111.8, 45.6, 2], [305.8, 435.9, 16], [425.0, 602.0, 2]], "BEB_cross_section_Å²": {"8 eV": 0.919, "10 eV": 2.36, "12 eV": 4.15, "15 eV": 6.93, "20 eV": 12.7, "30 eV": 21.2, "50 eV": 28.2, "70 eV": 29.5, "100 eV": 28.5, "200 eV": 22.6, "500 eV": 13.2, "1000 eV": 8.01}, "its_peak": {"eV": 72, "Å²": 29.5}, "BEB_rate_coefficient_for_Maxwellian_electrons_m³_per_s": {"kT = 2 eV": {"value": 2.9e-15, "with_the_methods'_highest_and_lowest_ionisation_energies": [2.9e-15, 2.9e-15]}, "kT = 3 eV": {"value": 1.3e-14, "with_the_methods'_highest_and_lowest_ionisation_energies": [1.3e-14, 1.3e-14]}, "kT = 5 eV": {"value": 5.7e-14, "with_the_methods'_highest_and_lowest_ionisation_energies": [5.7e-14, 5.7e-14]}, "kT = 10 eV": {"value": 2.3e-13, "with_the_methods'_highest_and_lowest_ionisation_energies": [2.3e-13, 2.3e-13]}}, "on_G₀W₀'s_levels": {"G₀W₀_levels_[binding_eV,kinetic_eV,electrons,make-up]": [[5.5, 45.2, 1, "52% C 2p, 41% Ir 5d"], [5.7, 36.4, 1, "38% C 2p, 30% Ir 5d"], [6.4, 52.6, 2, "87% Ir 5d"], [6.8, 52.5, 1, "82% Ir 5d"], [7.2, 53.0, 2, "86% Ir 5d"], [7.4, 53.7, 1, "84% Ir 5d"], [8.9, 36.4, 2, "74% C 2p"], [9.3, 41.8, 1, "52% C 2p, 30% Ir 5d"], [9.7, 43.6, 1, "53% C 2p, 42% Ir 5d"], [11.3, 42.3, 2, "38% N 2p, 26% C 2p"], [12.5, 36.9, 4, "77% C 2p"], [12.9, 30.5, 1, "78% C 2p"], [13.2, 30.3, 2, "74% C 2p"], [13.4, 34.7, 7, "58% C 2p, 28% H 1s"], [13.8, 30.5, 2, "58% C 2p, 40% H 1s"], [14.7, 28.7, 4, "59% C 2p, 34% H 1s"], [16.6, 32.3, 4, "49% C 2p, 23% H 1s"], [17.0, 27.4, 4, "50% C 2p, 25% H 1s"], [17.4, 36.3, 4, "47% C 2p, 25% C 2s"], [20.5, 39.6, 2, "35% H 1s, 24% C 2s"], [21.9, 41.9, 4, "55% C 2s, 29% C 2p"], [23.5, 38.0, 4, "47% C 2s, 30% H 1s"], [26.3, 38.7, 2, "62% C 2s, 25% C 2p"], [29.4, 47.4, 2, "44% N 2s, 25% C 2s"], [57.3, 60.6, 5, "99% Ir 5p", "DFT's"], [58.8, 60.2, 1, "98% Ir 5p", "DFT's"], [100.7, 46.7, 2, "97% Ir 5s", "DFT's"], [279.8, 435.5, 16, "99% C 1s", "DFT's"], [394.0, 601.5, 2, "100% N 1s", "DFT's"]], "BEB_cross_section_Å²": {"8 eV": 1.79, "10 eV": 4.12, "12 eV": 6.48, "15 eV": 10.5, "20 eV": 17.6, "30 eV": 27.3, "50 eV": 34.5, "70 eV": 35.5, "100 eV": 33.9, "200 eV": 26.4, "500 eV": 15.3, "1000 eV": 9.21}, "its_peak": {"eV": 67, "Å²": 35.5}, "BEB_rate_coefficient_for_Maxwellian_electrons_m³_per_s": {"kT = 2 eV": 4.8e-15, "kT = 3 eV": 2e-14, "kT = 5 eV": 8.2e-14, "kT = 10 eV": 3.1e-13}, "agreement": "Its first level, at 5.55 eV, is 3% below ωB97M-V's vertical ionisation energy without its spin–orbit shift. Its peak is 20% above that on Hartree–Fock's levels, and its rate at kT = 3 eV is 56% above theirs."}, "in_ωB97M-V": {"dipole_moment_D": 4.2, "mean_polarisability_Å³": 21.2}, "atoms_in_ωB97X-D3(BJ)_Å": "Ir 0.000 0.000 0.000; C -0.959 -0.573 1.914; C 0.277 0.047 2.281; C 0.254 1.398 1.809; C -0.995 1.619 1.150; C -1.753 0.397 1.207; H -1.263 -1.588 2.164; H 1.085 -0.424 2.839; H 1.043 2.137 1.943; H -1.331 2.559 0.715; H -2.776 0.259 0.861; C 1.732 0.489 -2.388; N 1.762 -0.356 -1.176; C 1.810 -1.777 -1.580; C 2.969 -0.035 -0.392; H 0.828 0.261 -2.967; H 2.627 0.303 -3.011; H 1.702 1.545 -2.091; H 2.706 -1.972 -2.201; H 1.839 -2.406 -0.682; H 0.907 -2.022 -2.153; H 2.930 1.019 -0.089; H 2.987 -0.658 0.511; H 3.883 -0.217 -0.989", "notes_on_the_results": {"doubts": ["In PBE0-D3(BJ) and r²SCAN-D4, IrCp(NMe3)⁺ at the neutral's structure slid away from the electronic state that it started in."]}, "run_times": ["ωB97X-D3(BJ) relaxations of a neutral species, with its vibrations, and its single points in four functionals and with spin–orbit coupling, and its ions at that structure, its Hartree–Fock orbitals and its dipole in small fields, in PySCF (24 atoms): 1,714 s on 16 vCPUs (AMD EPYC).", "ωB97X-D3(BJ) single points of a neutral and its cation, with the neutral's Hartree–Fock orbitals and G0W0 levels, in PySCF (24 atoms): 405 s on 16 vCPUs (Intel Xeon)."]}